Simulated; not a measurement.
{"formula": "CsOsHBr6", "space_group": "P-1", "property": "relaxed structure and formation energy", "method": {"name": "r²SCAN+rVV10", "program": "dft"}, "notes": ["The values with spin–orbit coupling rest on a further run, with no atom moved and the spins started along c. All the others leave it out.", "The hull is built from a list of measured and predicted phases of these elements, in the same method. Most of those were relaxed by a learned potential and then loosely by DFT, which in a few left the potential's cell as it was.", "In our tests the cohesive energies of 22 transition metals missed by 0.4 eV per atom on average, and a compound carries its elements' errors in proportion.", "A label such as Br1 counts that element's sites, in the structure's order.", "The formation energy is relative to bcc Cs, hcp Os, H₂ molecules and solid Br₂.", "Our list of phases has no other structure of this formula, so none was compared.", "Its gap is called direct or indirect in the zone of the magnetic cell, which is twice as large as the crystal's primitive cell and folds its bands.", "Without a U, the gap in r²SCAN+rVV10 of a compound with moments on an open d shell can be several times too narrow.", "The magnetic orders were compared without spin–orbit coupling, which is strong on Os, and can change which is lowest.", "r²SCAN+rVV10 can choose the wrong magnetic order, or give one to a crystal that really has none."], "caution": "Some of these results are doubtful; see the notes after them.", "values": {"formation_energy_eV_per_atom": -0.652, "energy_above_hull_meV_per_atom": 36, "cohesive_energy_eV_per_atom": 2.94, "band_gap_eV": 0.43, "gap_is_direct": false, "least_direct_gap_eV": 0.48, "density_g_per_cm3": 5.18, "volume_Å3_per_atom": 28.61, "magnetic_order": "antiferromagnetic", "kind_of_order_is_decided_in_this_method": true, "net_moment_μB_per_formula_unit": 0.0, "formation_energy_with_spin_orbit_eV_per_atom": -0.657, "band_gap_with_spin_orbit_eV": 0.41, "dimensions_of_bonding": 3, "is_polar": false, "nearest_neighbours_Å": {"H–Br": 1.71, "Os–Br": 2.47, "Cs–Br": 3.7}, "neighbours": {"Cs": "12 Br at 3.70 to 4.09 Å [CsBr₁₂ cuboctahedron]", "Os": "6 Br (2 at 2.47, 2 at 2.49 and 2 at 2.51 Å) [OsBr₆ octahedron]", "H": "2 Br at 1.71 Å (180° apart)", "Br1": "1 H at 1.71 Å, 1 Os at 2.51 Å and 2 Cs at 3.74 and 4.09 Å", "Br2": "1 Os at 2.47 Å and 2 Cs at 3.72 and 3.76 Å", "Br3": "1 Os at 2.49 Å and 2 Cs at 3.70 and 3.78 Å"}, "lowest_mixture_of_other_formulas": [{"formula": "Cs2OsBr6", "space_group": "I4/mmm", "share_of_atoms": 0.5, "formation_energy_eV_per_atom": -1.138, "structure_is_by_analogy": true}, {"formula": "OsBr4", "space_group": "Cmmm", "share_of_atoms": 0.278, "formation_energy_eV_per_atom": -0.218, "structure_is_by_analogy": true}, {"formula": "HBr", "space_group": "Cmc2_1", "share_of_atoms": 0.222, "formation_energy_eV_per_atom": -0.264, "structure_is_from": "the Materials Project"}], "energy_above_that_mixture_meV_per_atom": 36}, "structure": {"cell": {"a": 6.383, "b": 6.42, "c": 6.615, "alpha": 78.48, "beta": 78.21, "gamma": 95.34}, "sites": [["Cs", "1a", 0, 0, 0], ["Os", "1h", 0.5, 0.5, 0.5], ["H", "1g", 0, 0.5, 0.5], ["Br", "2i", 0.1622, 0.3141, 0.4386], ["Br", "2i", 0.2903, 0.5648, 0.8334], ["Br", "2i", 0.4306, 0.8464, 0.2966]], "relaxed_in": "r²SCAN+rVV10", "before_relaxation": {"source": "a calculated one from the Alexandria database", "space_group": "P-1", "cell": {"a": 6.586, "b": 6.853, "c": 7.413, "alpha": 71.17, "beta": 74.04, "gamma": 87.79}, "sites": [["Cs", "1a", 0, 0, 0], ["Os", "1h", 0.5, 0.5, 0.5], ["H", "1g", 0, 0.5, 0.5], ["Br", "2i", 0.1956, 0.3401, 0.4402], ["Br", "2i", 0.2621, 0.541, 0.81], ["Br", "2i", 0.4197, 0.8509, 0.3045]]}}, "notes_on_the_results": {"notes": ["DFT reaches this structure both by itself and after a learned potential has taken the relaxation's first steps. No distortion of lower symmetry was looked for, except any that an order of spins or orbitals brings, so the crystal may be unstable against one.", "By the formula's charges, its Os has four 5d electrons, and in an octahedron spin–orbit coupling usually leaves such an ion with no moment (J = 0). So the real crystal may well have no moments on Os, and no order of them. In our tests K₂OsBr₆ and Ba₂YIrO₆ kept their moments even with the coupling, though both are really non-magnetic (Warzanowski et al., doi:10.1103/PhysRevB.108.125120, 2023; and Hammerath et al., arXiv:1707.06027, 2017)."], "on_the_method": {"known_error": "On compounds with a large volume per atom in our tests, it missed measured formation enthalpies by 0.06 eV per atom and volumes by 1.7% on average. Its competing phases and elements may have used any of our builds. Put on one zero, their energies agreed within 0.13 meV per atom in nine of ten, but about one magnetic run in fifty ended in another state."}}, "run_times": {"relaxation_and_ground_state": ["The learned potential PET-MAD, first guess at the structure, which DFT may not use (9 atoms): 9 s on 4 vCPUs (AMD EPYC).", "r²SCAN+rVV10 single point, 25 runs (spin-polarised): from 5 s (9 atoms, 48 k-points, light settings) to 27 s (18 atoms, 84 k-points) on 16 vCPUs, summing to 4.8 min.", "r²SCAN+rVV10 single point, 2 runs (9 atoms): 14 s (48 k-points, light settings) and 18 s (36 k-points, spin-polarised) on 4 vCPUs (Intel Xeon).", "r²SCAN+rVV10 relaxation, 3 runs (9 atoms, spin-polarised): from 5 s (48 k-points, 2 steps) to 25 s (75 k-points, 7 steps) on 16 vCPUs, summing to 44 s.", "r²SCAN+rVV10 single point with band energies, 3 runs (18 atoms, spin-polarised): from 18 s (24 k-points, bands at 12 k-points) to 46 s (84 k-points, bands at 153 k-points) on 16 vCPUs (Intel Xeon), summing to 95 s.", "r²SCAN+rVV10+SOC single point with band energies (18 atoms, 24 k-points, bands at 12 k-points): 50 s on 16 vCPUs (Intel Xeon).", "Together these used 2.2 vCPU-hours."]}}